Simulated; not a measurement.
{"formula": "Rb2PbW3O12", "space_group": "R-3m", "property": "refractive index and optical absorption", "method": {"name": "r²SCAN by independent particles, moved to HSE06's gap, without excitons, local fields, phonons or spin–orbit coupling", "program": "dft", "known_error": "In our tests on 54 crystals with direct gaps over 1.2 eV, it missed the refractive index measured below the gap by 3% on average, while Abbe numbers were about a quarter too high, and absorption near the edge was often only half the measured."}, "notes": ["If p, d or f levels of Pb and W form a band edge, spin–orbit coupling mixes them, which can brighten a weak or forbidden transition, though not one that parity forbids.", "The onsets share the error of HSE06's gap. In our tests on 25 oxides of early transition metals to which it gave 2 to 4 eV, HSE06 missed the measured gap, mostly an edge of absorption, by 0.4 eV on average, and was usually too wide.", "Coordinates of k are in the reciprocal axes of the conventional cell.", "The remaining notes are on the crystal's structure and ground state.", "The gap in r²SCAN is typically 20 to 30% too narrow, by our tests.", "With spin–orbit coupling a gap in r²SCAN is usually too narrow, so it needn't be nearer the real one than the gap without."], "caution": "Some of these results are doubtful; see the notes after them.", "structure": {"cell": {"a": 7.341, "c": 18.262}, "sites": [["Rb", "6c", 0, 0, 0.3704], ["Pb", "3a", 0, 0, 0], ["W", "9d", 0.5, 0, 0.5], ["O", "18h", 0.1219, 0.8781, 0.1804], ["O", "18h", 0.1412, 0.8588, 0.9349]], "relaxed_in": "r²SCAN", "starting_structure": "a calculated one from the Alexandria database"}, "values": {"refractive_index_at_long_wavelengths": 2.16, "electronic_permittivity": 4.65, "refractive_index_at_589_nm": 2.26, "refractive_index_at_589_nm_by_polarisation": {"across c": 2.24, "along c": 2.28}, "birefringence_at_long_wavelengths": 0.043, "birefringence_at_589_nm": 0.041, "abbe_number": 15, "onset_of_direct_absorption_at_1_per_μm_eV": 3.92, "onset_above_band_gap_eV": 0.1, "onset_of_direct_absorption_at_10_per_μm_eV": 4.0, "direct_absorption_at_589_nm_per_μm": 0, "efficiency_of_an_ideal_solar_cell_0.5_μm_thick_by_direct_absorption_percent": 0.1}, "ground_state": {"method": "r²SCAN", "program": "dft", "energy_above_hull_meV_per_atom": 36, "magnetic_order": "none"}, "notes_on_the_results": {"notes": ["Every transition is moved up by 0.94 eV, which makes the least direct gap 3.92 eV, as in HSE06. The band gap in HSE06 is 3.83 eV, and without phonons nothing is absorbed between the two.", "The transition across r²SCAN's least direct gap, at a point near k = (0.33, 0.33, 0), is weak: its Kane energy 2|p|²/m is 0.11 eV, as a mean over polarisations (0.17 across c and 0.00 along c). That is summed over the 2 transitions within about 0.03 eV of the lowest. The first transition at that point whose mean Kane energy is 1 eV or more lies 0.69 eV higher. But absorption is strong just above that gap, so the transition across the least direct gap doesn't describe the edge.", "The polarisations' onsets lie close together: their spread, from where one reaches 1 per μm to where all do, is 0.02 eV.", "Up to 11 eV, the mean ε₂, smoothed by 0.1 eV, has a peak of 12 at 5.3 eV.", "Spin–orbit coupling, which is left out, narrows the least direct gap by 0.08 eV, and may move the onsets by as much."]}, "run_times": {"this_property": ["HSE06 single point with band energies (18 atoms, 3×3×3 k-mesh, bands at 5 k-points): 22 s on 16 vCPUs (AMD EPYC).", "r²SCAN single point with independent-particle optics (18 atoms, 4×4×4 k-mesh, 147 bands, k·p interpolation between the k-points): 63 s on 4 vCPUs (Intel Xeon).", "r²SCAN single point with independent-particle optics (18 atoms, 4×4×4 k-mesh, 1 k-point for the optics, 45 empty bands): 26 s on 4 vCPUs (Intel Xeon).", "Together these used 12 vCPU-minutes."]}}